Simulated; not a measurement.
{"formula": "Ca2Pd4InSn3", "space_group": "P-4m2", "property": "Bader charges", "method": {"name": "r²SCAN, with Bader's analysis of the density", "program": "our DFT code", "known_error": "In our tests on over 100 crystals, our DFT code's and VASP's mean charges of an element differed by 0.01 e in the median, and by about 0.3 e at most, in perchlorates, where our DFT code's match a calculation with all the electrons."}, "notes": ["Sites are numbered by element in the order of the structure's list, and are given only where an element's atoms differ by 0.05 e or more.", "A Bader charge is not an oxidation state: in a salt it's usually smaller, and in an alloy it also counts how the atoms share the space.", "Our own script averages the atoms' charges, and gives any maximum of the density on a bond between two like atoms of a non-metal or metalloid to those atoms.", "Electrons between the atoms, as in an electride, count as an atom's unless the density has a maximum there.", "The values leave out spin–orbit coupling."], "structure": {"cell": {"a": 4.481, "c": 11.064}, "sites": [["Ca", "2g", 0, 0.5, 0.2447], ["Pd", "1a", 0, 0, 0], ["Pd", "1b", 0.5, 0.5, 0], ["Pd", "2g", 0, 0.5, 0.6377], ["In", "1c", 0.5, 0.5, 0.5], ["Sn", "1d", 0, 0, 0.5], ["Sn", "2g", 0, 0.5, 0.8726]], "relaxed_in": "r²SCAN", "starting_structure": "a calculated one from the Alexandria database"}, "values": {"mean_charges_e": {"Ca": 1.46, "Pd": -0.92, "In": 0.31, "Sn": 0.15}, "charges_of_unlike_sites_e": {"Pd1": -0.75, "Pd2": -0.75, "Pd3": -1.08}, "mean_basin_volumes_Å3": {"Ca": 15.2, "Pd": 24.3, "In": 21.8, "Sn": 24.2}}, "ground_state": {"method": "r²SCAN", "program": "our DFT code", "energy_above_hull_meV_per_atom": 21, "magnetic_order": "none"}, "run_times": {"this_property": ["Our DFT code, r²SCAN single point with Bader charges (10 atoms, 384 k-points): 44 s on 4 vCPUs (AMD EPYC)."]}}